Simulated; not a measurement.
{"formula": "Ir3Zn4", "space_group": "P6_3/m", "property": "optical response and colour of a metal", "method": {"name": "r²SCAN", "program": "dft", "known_error": "In our tests on 21 metals, its reflectance near 633 nm missed the measured one by 4 percentage points in the median, but by 19 to 28 in copper, TiN and AuAl₂, and in an earlier test by 38 in VN."}, "notes": ["The spectrum is that of independent particles, without local fields or spin–orbit coupling. The free electrons' damping isn't calculated, but taken as 0.1 eV. The transitions between bands are smeared by 0.1 eV, and their lifetimes, which would smooth peaks and dips, are left out.", "A reflectance is a flat surface's at normal incidence, and the colour is that of its mirror reflection in daylight. They and ε are means over polarisations. The film is free-standing and has that mean ε, and the sunlight is AM1.5G. The sphere is far smaller than the wavelength, and a value for a range is a mean over photon energy.", "The lowest plasmon is taken as the first energy at which ε₁ rises through zero with an ε₂ under 2, or under 5 if that zero is sharp. The strongest peak of energy loss can lie far higher. Over 8 eV ε₁ often grazes zero, so the plasmon can be many eV wide, and another zero could have counted. Its energy hasn't been tested against measurement."], "structure": {"cell": {"a": 7.077, "c": 4.477}, "sites": [["Ir", "6h", 0.0369, 0.2462, 0.25], ["Zn", "2c", "1/3", "2/3", 0.25], ["Zn", "6h", 0.4615, 0.3794, 0.25]], "relaxed_in": "r²SCAN", "starting_structure": "a calculated one from the Open Quantum Materials Database"}, "values": {"unscreened_plasma_energy_of_free_electrons_eV": 3.55, "least_unscreened_plasma_energy_over_polarisations_eV": 3.09, "polarisation_of_plasmon_and_onset": "along c", "lowest_plasmon_eV": 16.76, "interband_onset_eV": null, "reflectance_percent": {"450 nm": 55, "550 nm": 60, "633 nm": 61, "650 nm": 61}, "permittivity_at_633_nm": {"ε1": -0.59, "ε2": 30}, "interband_ε2": {"0.5 eV": 80, "0.75 eV": 51, "1 eV": 36, "1.25 eV": 34, "1.5 eV": 29, "2 eV": 29, "3 eV": 16, "5 eV": 8.4}, "plasmonic_quality_−ε1/ε2_at_633_nm": 0.02, "colour_CIELAB": {"L*": 82, "a*": -1, "b*": 4, "C*": 4}, "sunlight_absorbed_by_an_opaque_piece_percent": 39, "daylight_through_a_10_nm_film_percent": 16, "width_of_hyperbolic_range_eV": 0.0, "absorption_of_a_small_sphere_in_water_um2_per_um3": {"400 to 700 nm": 13, "700 to 1350 nm": 4.1}, "mean_interband_ε2_from_800_to_2500_nm": 43}, "ground_state": {"method": "r²SCAN", "program": "dft", "energy_above_hull_meV_per_atom": 105, "magnetic_order": "none"}, "notes_on_the_results": {"notes": ["The free electrons' plasma energy is 3.55 eV (3.1 across c and 4.3 along c). The plasmon is given for light polarised along c, where the crystal conducts best. That polarisation's ε₁ first rises through zero at 3.41 eV, but with an ε₂ of 9.5 that is too damped to count as a plasmon. The lowest zero that is sharp, or has little loss, is the plasmon at 16.76 eV.", "For light polarised along c, the ε₂ of the transitions between bands is already over 1 at 0.3 eV, the lowest energy that is looked at, so no onset is given. A clear window, in which it stays under 1 just above the plasmon, is looked for only where the plasmon lies under 5 eV.", "At 633 nm, by axis, ε is 1.9 + 35i across c and −5.5 + 21i along c.", "The absorption of a small sphere of it in water has no strong, clear peak between 0.5 and 5 eV, but rises to 55 μm² per μm³ by 5 eV. The sphere's plasmon needs ε₁ near −3.5 and a small ε₂.", "From 0.84 eV to 2.03 eV, ε₁ is negative for one polarisation and positive for another, and that is the widest of several such stretches. But to count as hyperbolic it has to be larger in size than ε₂ in both, and no such range is 0.05 eV wide. Within that stretch it comes nearest at 1.53 eV, where ε is 9.3 + 31i across c and −8.0 + 26i along c."]}, "run_times": {"this_property": ["r²SCAN single point with independent-particle optics (14 atoms, 360 k-points, 192 bands, k·p interpolation between the k-points): 2.5 min on 4 vCPUs (Intel Xeon)."]}}